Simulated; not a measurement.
{"formula": "La3NbO7", "space_group": "Cmcm", "property": "core-level shift in X-ray photoemission", "of": {"line": "Nb 3d", "reference": "niobium, in space group 229"}, "method": {"name": "r²SCAN without spin–orbit coupling, with a core electron taken out of one atom in a supercell of 88 atoms, and the valence electrons relaxed (ΔSCF). Our own script subtracts the reference crystal's result", "program": "VASP 6.6.1, with our DFT code and pydefect 0.10.1 for a charged supercell's images", "known_error": "In our tests on 16 lines of oxides with a gap, 11 shifts were 0.4 to 1.5 eV above the measured ones, by 1.1 on average, and the others, which were Ti's and those of the narrow-gap Bi₂O₂Se, were up to 0.8 below them."}, "notes": ["The hole leaves the supercell charged. The screening part includes a correction of +0.40 eV for its periodic images, with the electrons' permittivity of 4.6 to 4.7 that our DFT code gives in r²SCAN.", "Counted from the valence band's top, as the known error's measurements of such crystals are too, a shift tells as much of that top as of the atom's charge. Counted from the Fermi level, as most spectra are, the line would lie higher by up to that top's real distance from the conduction band. The top is r²SCAN's, whose error differs between kinds of state, so a small shift between two crystals with unlike tops may be the functional's.", "A positive shift is a higher binding energy than the reference's. The initial-state part is from the level's depth in the ground state, and the screening part is positive where the hole is screened less well than in the reference. Satellites, vibrations and surfaces are left out.", "The level's depth is from the crystal's own cell, and the screening part from two runs of the supercell with the same settings, with the hole and without. There the hole's atom is a species of its own, and the others may have softer PAW files.", "The reference was calculated at its measured structure.", "The remaining notes are on the crystal's structure and ground state.", "A measured crystal that otherwise matches it is reported with a distortion to a lower symmetry, which the calculated one lacks.", "In a wide-gap oxide of Ti, V, Nb, Ta, Mo or W, the gap in r²SCAN is typically 0 to 15% below the measured edge of absorption, by our tests."], "structure": {"cell": {"a": 11.195, "b": 7.56, "c": 7.785}, "sites": [["La", "4a", 0, 0, 0], ["La", "8g", 0.2258, 0.3004, 0.25], ["Nb", "4b", 0, 0.5, 0], ["O", "4c", 0, 0.4352, 0.25], ["O", "8g", 0.13, 0.0254, 0.25], ["O", "16h", 0.1244, 0.3148, 0.5339]], "relaxed_in": "r²SCAN", "starting_structure": "a calculated one from the Materials Project"}, "values": {"binding_energy_from_the_valence_band_top_eV": 204.78, "binding_energy_shift_eV": 2.48, "initial_state_part_eV": 0.75, "screening_part_eV": 1.73, "counted_from": "the valence band's top", "reference_counted_from": "the Fermi level"}, "ground_state": {"method": "r²SCAN", "program": "our DFT code", "energy_above_hull_meV_per_atom": 0, "magnetic_order": "none"}, "run_times": {"this_property": ["Our DFT code, r²SCAN DFPT permittivity and Born charges with their ground state (22 atoms, 36 k-points, 36-point k-mesh for the density and further k-points of its own for the field's response): 26 s on 16 vCPUs (AMD EPYC).", "pydefect, image-charge correction: 2 s on 4 vCPUs (AMD EPYC).", "Its runs, timed or not, include those on its reference."]}}